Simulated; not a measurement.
{"material": "Nb₄N₅ on CdZnTe₂(001)", "family": "metallic compounds on III–V and II–VI semiconductors", "design": {"semiconductor": "CdZnTe2", "face": "(001)", "contact": "Nb4N5"}, "name": "Nb₄N₅ on CdZnTe₂(001)", "semiconductor": "CdZnTe2", "semiconductor_face": "(001)", "contact": "Nb4N5", "contact_structure": "relaxed from COD 1539323", "contact_space_group": "I4/m", "spin": "none, so any magnetic order is left out", "terminating_element": null, "segregated_element": null, "method": "Periodic cells of alternating semiconductor and contact, each with two interfaces and its own orientation of the contact, which takes the strain. The learned potential PET-MAD chose each cell's endings and arrangement. Our DFT code then relaxed all but the semiconductor's middle in r²SCAN (PAW, 480 eV). A barrier joins r²SCAN's Fermi level to the bulk's HSE06 band edges through the electrostatic potential in that middle, with spin–orbit coupling in the valence edge. It and the interface energy are means of the cell's two interfaces. The interface energy is against the bulk semiconductor and the strained contact, whose strain energy is the learned potential's, at the chemical potentials given, which are in the middle of any range that is left free, and against the pure element for any added atoms. That with no reservoir has each cell at the potentials that favour it least, of those that the two crystals allow with the difference between the two mixed elements held as given. A relaxation has settled once its forces are under 0.12 eV/Å and the next step promises under 0.03 eV, or once they are under 0.35 eV/Å and two steps have gained under 0.03 eV.", "check_against_measurements": {"summary": "This method failed its comparison with measurements on such contacts. Against 47 published barriers of cleanly laid contacts on III–V crystals, nearly all pure metals and two on an antimony-covered face, it was 0.30 eV off (root mean square), and 0.19 eV too low on average. The difference between two contacts on one crystal was 0.22 eV off, which is worse than the 0.17 eV of predicting none, though the difference between two semiconductors under one metal did beat that. These compounds, the ordered alloys and interface energies are unchecked. So these values are this method's, and aren't known to be a real contact's.", "properties": {}}, "notes": ["every interface is clean and at 0 K; the search lets the outer 3 to 4 Å of each crystal mix, which for a reactive metal can take up most or all of the contact, as that may be only 11 Å thick", "the search is short and can miss the lowest arrangement, and the barriers have no image lowering or band bending", "the k-mesh is shifted to leave out the zone's centre, so states at a band's very edge aren't sampled; a negative barrier means that the Fermi level lies in the band, and its size is rough", "VASP supplied the band edges' small steps from the k-mesh to the true extrema, and the spin–orbit shift", "the two mixed elements' chemical potentials differ as the energies of formation of CdTe and ZnTe do, or as nearly as the contact allows", "CdZnTe₂ is an ordered crystal, which stands for the alloy with equal parts", "a parent compound's calculated gap is 0.2 to 0.4 eV too narrow, so this crystal's is probably narrower than the real alloy's", "the comparison with measurements above has no II–VI crystal; in a separate one, electron barriers on ZnS, ZnTe and CdTe were nearly 0.4 eV too low"], "caution": "Some of these results are doubtful; see the notes after them.", "electron_barrier_eV": 0.76, "hole_barrier_eV": 0.72, "hse06_band_gap_eV": 1.48, "interface_energy_J_per_m2": 1.34, "interface_energy_with_no_reservoir_J_per_m2": 1.67, "values_are": "means over the cells", "cells_without_a_result": 0, "barrier_standard_error_eV": 0.16, "barrier_standard_error_is": "from these cells' scatter", "chemical_potentials_against_the_elements_eV": {"Cd": -0.56, "Zn": -0.56, "Te": -0.56, "Nb": -1.39, "N": -1.11}, "cells": [{"contact_face": "(001)", "contact_strains_percent": [2.6, 2.6], "area_angstrom2": 99.8, "formula": "Cd20N69Nb56Te46Zn20", "electron_barrier_eV": 0.94, "hole_barrier_eV": 0.54, "interface_energy_J_per_m2": 1.26, "k_mesh": [4, 4, 1], "largest_force_eV_per_angstrom": 0.114, "relaxation_settled": true, "thickest_mixed_layer_angstrom": 0.0, "contact_atoms": 125, "contact_atoms_over_3.6_angstrom_from_the_semiconductors": 94, "structure_from_the_learned_potential": {"lattice_angstrom": [[-8.936, -4.468, 0.0], [4.468, -8.936, 0.0], [4.574, -0.141, 43.806]], "species": ["N", "N", "N", "N", "N", "N", "N", "Nb", "Nb", "N", "Nb", "Nb", "Nb", "Nb", "Nb", "Nb", "N", "N", "Nb", "N", "Nb", "Nb", "Nb", "N", "Nb", "Nb", "N", "Nb", "Nb", "N", "N", "N", "N", "N", "N", "N", "Te", "Te", "Te", "Te", "Te", "Te", "Cd", "Cd", "Cd", "Cd", "Cd", "Te", "Te", "Te", "Te", "Te", "Zn", "Zn", "Zn", "Zn", "Zn", "Te", "Te", "Te", "Te", "Te", "Cd", "Cd", "Cd", "Cd", "Cd", "Te", "Te", "Te", "Te", "Te", "Zn", "Zn", "Zn", "Zn", "Zn", "Te", "Te", "Te", "Te", "Te", "Cd", "Cd", "Cd", "Cd", "Cd", "Te", "Te", "Te", "Te", "Te", "Zn", "Zn", "Zn", "Zn", "Zn", "Te", "Te", "Te", "Te", "Te", "Cd", "Cd", "Cd", "Cd", "Cd", "Te", "Te", "Te", "Te", "Te", "Zn", "Zn", "Zn", "Zn", "Zn", "Te", "Te", "Te", "Te", "Te", "N", "N", "N", "N", "N", "Nb", "Nb", "N", "N", "Nb", "Nb", "N", "N", "Nb", "Nb", "Nb", "Nb", "N", "N", "N", "Nb", "Nb", "N", "Nb", "Nb", "Nb", "Nb", "Nb", "Nb", "N", "N", "N", "N", "N", "N", "Nb", "Nb", "N", "N", "N", "N", "Nb", "Nb", "N", "N", "Nb", "Nb", "N", "N", "N", "N", "Nb", "Nb", "Nb", "Nb", "N", "N", "N", "N", "Nb", "Nb", "N", "N", "Nb", "Nb", "N", "N", "N", "N", "Nb", "Nb", "Nb", "Nb", "N", "N", "N", "N", "Nb", "Nb", "N", "N", "Nb", "Nb", "N", "N", "N", "N", "Nb", "Nb"], "cartesian_positions_angstrom": [[-0.992, -6.955, -17.736], [-0.434, -10.186, -17.712], [-4.191, -7.449, -17.717], [1.734, -3.44, -17.702], [-3.673, -10.623, -17.718], [-1.435, -3.956, -17.68], [-7.658, -4.712, -17.671], [-5.544, -9.406, -17.773], [0.48, -5.268, -17.744], [2.539, -9.658, -17.665], [0.896, -8.214, -17.731], [-1.711, -11.99, -17.709], [-2.925, -5.609, -17.718], [3.793, -7.851, -17.716], [-3.254, -2.687, -17.682], [-5.837, -5.962, -17.688], [2.14, -6.58, -17.764], [-4.551, -4.319, -17.711], [-0.901, -6.979, -15.8], [-2.344, -8.755, -15.751], [-3.844, -10.569, -15.756], [1.786, -3.652, -15.703], [-3.966, -7.441, -15.703], [0.567, -8.418, -15.743], [-0.846, -9.985, -15.7], [-1.654, -4.054, -15.634], [-5.449, -9.202, -15.662], [-1.551, -0.874, -15.632], [-7.417, -4.635, -15.633], [0.224, -5.162, -15.637], [-2.962, -2.431, -15.651], [-6.058, -6.287, -15.614], [-4.832, -12.433, -15.605], [-1.983, -11.788, -15.554], [-2.731, -5.756, -15.542], [-0.114, -2.034, -15.492], [-4.035, -8.612, -12.902], [-0.635, -9.248, -12.808], [2.305, -9.099, -12.682], [-1.303, -4.467, -12.662], [1.931, -4.272, -12.657], [-7.691, -4.434, -12.662], [-2.293, -6.759, -11.27], [-2.142, -11.213, -11.214], [2.227, -6.679, -11.022], [-6.794, -6.461, -10.917], [-2.132, -2.426, -10.892], [-4.416, -11.099, -9.372], [-0.065, -6.768, -9.365], [-4.454, -6.642, -9.354], [-4.465, -2.308, -9.312], [0.009, -2.225, -9.114], [-4.474, -8.898, -7.867], [-4.463, -4.485, -7.814], [0.006, -8.97, -7.86], [0.002, -4.552, -7.825], [-0.005, 0.094, -7.823], [2.234, -4.468, -6.376], [-6.702, -4.468, -6.376], [-2.234, -8.936, -6.376], [-2.234, -4.468, -6.376], [2.234, -8.936, -6.376], [2.234, -6.702, -4.653], [-6.702, -6.702, -4.653], [-2.234, -11.169, -4.653], [-2.234, -6.702, -4.653], [-2.234, -2.234, -4.653], [-4.468, -11.169, -2.929], [-4.468, -6.702, -2.929], [-4.468, -2.234, -2.929], [0.0, -6.702, -2.929], [0.0, -2.234, -2.929], [-4.468, -8.936, -1.464], [-4.468, -4.468, -1.464], [0.0, -8.936, -1.464], [0.0, -4.468, -1.464], [0.0, 0.0, -1.464], [2.234, -4.468, 0.0], [-6.702, -4.468, 0.0], [-2.234, -8.936, 0.0], [-2.234, -4.468, 0.0], [2.234, -8.936, 0.0], [2.234, -6.702, 1.724], [-6.702, -6.702, 1.724], [-2.234, -11.169, 1.724], [-2.234, -6.702, 1.724], [-2.234, -2.234, 1.724], [-4.468, -11.169, 3.447], [-4.468, -6.702, 3.447], [-4.468, -2.234, 3.447], [0.0, -6.702, 3.447], [0.0, -2.234, 3.447], [-4.468, -8.936, 4.912], [-4.468, -4.468, 4.912], [0.0, -8.936, 4.912], [0.0, -4.468, 4.912], [0.0, 0.0, 4.912], [2.234, -4.468, 6.376], [-6.702, -4.468, 6.376], [-2.234, -8.936, 6.376], [-2.234, -4.468, 6.376], [2.234, -8.936, 6.376], [2.233, -6.715, 8.104], [-6.753, -6.704, 8.104], [-2.224, -11.17, 8.079], [-2.161, -6.698, 8.104], [-2.213, -2.22, 8.101], [-4.46, -6.711, 9.711], [0.008, -11.174, 9.808], [-4.458, -11.182, 9.811], [-0.031, -2.326, 9.903], [0.046, -6.619, 9.907], [-0.512, -8.916, 11.016], [-8.415, -4.506, 11.031], [-4.406, -4.557, 11.264], [-4.512, -8.87, 11.264], [0.005, -4.472, 11.665], [-2.373, -8.864, 12.756], [-6.543, -4.552, 12.759], [-6.554, -9.14, 12.841], [-2.368, -4.274, 12.844], [2.26, -8.945, 13.934], [-4.448, -6.716, 15.423], [-1.363, -6.382, 15.493], [-7.521, -7.045, 15.497], [-4.119, -9.757, 15.517], [-4.772, -3.674, 15.518], [-3.115, -5.212, 15.559], [-5.776, -8.224, 15.556], [-0.696, -9.302, 15.585], [-8.189, -4.128, 15.593], [-2.634, -8.189, 15.594], [-6.252, -5.238, 15.603], [1.932, -6.121, 15.683], [-1.882, -2.838, 15.687], [-3.781, -1.993, 15.646], [-5.104, -11.434, 15.646], [0.302, -7.414, 15.65], [-0.253, -1.546, 15.656], [0.021, -4.48, 17.669], [-2.213, -11.181, 17.697], [-3.096, -4.829, 17.604], [-1.346, -6.167, 17.664], [-5.028, -3.608, 17.672], [-5.791, -8.586, 17.601], [1.622, -5.716, 17.663], [1.386, -2.797, 17.67], [-3.43, -12.825, 17.668], [-0.99, -9.539, 17.661], [-3.86, -9.81, 17.674], [-1.581, -3.238, 17.669], [0.829, -10.804, 17.638], [-5.245, -11.555, 17.634], [0.392, -7.582, 17.633], [-0.345, -1.375, 17.639], [-2.624, -8.003, 17.632], [-6.268, -5.421, 17.636], [3.577, -7.319, 19.767], [-3.138, -5.076, 19.772], [-0.844, -9.253, 19.775], [-7.563, -7.066, 19.797], [-4.785, -3.61, 19.79], [1.957, -5.844, 19.757], [-2.774, -8.032, 19.746], [-0.566, -1.337, 19.773], [-4.449, -6.711, 19.779], [2.256, -8.948, 19.765], [-6.126, -5.385, 19.75], [0.61, -7.62, 19.772], [-8.048, -4.164, 19.783], [-1.331, -6.35, 19.793], [-4.103, -9.812, 19.785], [-1.911, -3.116, 19.762], [0.937, -10.582, 19.768], [-5.758, -8.354, 19.767], [1.321, -2.829, 21.886], [-0.932, -9.544, 21.861], [-3.095, -4.842, 21.874], [-5.336, -11.542, 21.849], [-2.571, -8.063, 21.871], [-0.344, -1.36, 21.877], [-5.03, -3.547, 21.872], [1.664, -5.762, 21.863], [-2.214, -11.185, 21.872], [0.018, -4.474, 21.875], [-3.862, -9.878, 21.863], [-1.633, -3.184, 21.866], [-5.793, -8.571, 21.868], [-3.564, -1.882, 21.858], [-6.318, -5.367, 21.882], [0.393, -7.593, 21.867], [-1.27, -6.126, 21.876], [-3.504, -12.83, 21.884], [3.571, -7.275, 23.959], [-3.11, -5.035, 24.01], [-0.84, -9.254, 23.93], [-7.536, -7.032, 23.994], [-4.78, -3.602, 23.97], [1.91, -5.816, 23.954], [-2.812, -8.031, 23.992], [-0.604, -1.325, 23.966], [-4.441, -6.712, 23.984], [2.246, -8.94, 23.961], [-6.061, -5.405, 23.974], [0.611, -7.606, 23.974], [-8.058, -4.175, 23.966], [-1.351, -6.382, 23.983], [-4.108, -9.83, 23.944], [-1.877, -3.125, 23.97], [0.923, -10.618, 23.988], [-5.77, -8.384, 23.991]]}, "structure_relaxed_in_r2scan": {"lattice_angstrom": [[-8.936, -4.468, 0.0], [4.468, -8.936, 0.0], [4.581, -0.049, 43.784]], "species": ["N", "N", "N", "N", "N", "N", "N", "Nb", "Nb", "N", "Nb", "Nb", "Nb", "Nb", "Nb", "Nb", "N", "N", "Nb", "N", "Nb", "Nb", "Nb", "N", "Nb", "Nb", "N", "Nb", "Nb", "N", "N", "N", "N", "N", "N", "N", "Te", "Te", "Te", "Te", "Te", "Te", "Cd", "Cd", "Cd", "Cd", "Cd", "Te", "Te", "Te", "Te", "Te", "Zn", "Zn", "Zn", "Zn", "Zn", "Te", "Te", "Te", "Te", "Te", "Cd", "Cd", "Cd", "Cd", "Cd", "Te", "Te", "Te", "Te", "Te", "Zn", "Zn", "Zn", "Zn", "Zn", "Te", "Te", "Te", "Te", "Te", "Cd", "Cd", "Cd", "Cd", "Cd", "Te", "Te", "Te", "Te", "Te", "Zn", "Zn", "Zn", "Zn", "Zn", "Te", "Te", "Te", "Te", "Te", "Cd", "Cd", "Cd", "Cd", "Cd", "Te", "Te", "Te", "Te", "Te", "Zn", "Zn", "Zn", "Zn", "Zn", "Te", "Te", "Te", "Te", "Te", "N", "N", "N", "N", "N", "Nb", "Nb", "N", "N", "Nb", "Nb", "N", "N", "Nb", "Nb", "Nb", "Nb", "N", "N", "N", "Nb", "Nb", "N", "Nb", "Nb", "Nb", "Nb", "Nb", "Nb", "N", "N", "N", "N", "N", "N", "Nb", "Nb", "N", "N", "N", "N", "Nb", "Nb", "N", "N", "Nb", "Nb", "N", "N", "N", "N", "Nb", "Nb", "Nb", "Nb", "N", "N", "N", "N", "Nb", "Nb", "N", "N", "Nb", "Nb", "N", "N", "N", "N", "Nb", "Nb", "Nb", "Nb", "N", "N", "N", "N", "Nb", "Nb", "N", "N", "Nb", "Nb", "N", "N", "N", "N", "Nb", "Nb"], "cartesian_positions_angstrom": [[-1.013, -7.018, -17.687], [-0.466, -10.253, -17.696], [-4.206, -7.567, -17.701], [1.737, -3.507, -17.694], [-3.672, -10.696, -17.692], [-1.465, -4.082, -17.673], [-7.66, -4.785, -17.674], [-5.57, -9.497, -17.718], [0.448, -5.3, -17.689], [2.521, -9.717, -17.651], [0.876, -8.276, -17.702], [-1.697, -12.113, -17.685], [-2.965, -5.714, -17.703], [3.796, -7.908, -17.692], [-3.232, -2.787, -17.645], [-5.859, -6.066, -17.639], [2.109, -6.645, -17.754], [-4.553, -4.416, -17.735], [-1.033, -7.193, -15.745], [-2.392, -8.862, -15.725], [-3.852, -10.572, -15.701], [1.731, -3.792, -15.645], [-4.052, -7.463, -15.657], [0.573, -8.498, -15.753], [-0.836, -10.104, -15.697], [-1.712, -4.17, -15.581], [-5.51, -9.312, -15.608], [-1.496, -0.963, -15.606], [-7.332, -4.742, -15.587], [0.174, -5.247, -15.6], [-2.976, -2.481, -15.609], [-6.005, -6.356, -15.526], [-4.814, -12.534, -15.611], [-1.964, -11.889, -15.522], [-2.796, -5.807, -15.471], [-0.079, -2.129, -15.479], [-4.052, -8.668, -12.902], [-0.605, -9.201, -12.828], [2.312, -9.083, -12.705], [-1.346, -4.444, -12.637], [1.906, -4.327, -12.635], [-7.658, -4.471, -12.651], [-2.291, -6.774, -11.294], [-2.124, -11.215, -11.249], [2.224, -6.706, -10.984], [-6.797, -6.509, -10.924], [-2.144, -2.371, -10.896], [-4.397, -11.099, -9.38], [-0.077, -6.774, -9.357], [-4.446, -6.648, -9.367], [-4.476, -2.311, -9.317], [0.003, -2.225, -9.113], [-4.475, -8.896, -7.874], [-4.464, -4.493, -7.821], [0.003, -8.978, -7.858], [0.0, -4.553, -7.827], [-0.003, 0.1, -7.829], [2.234, -4.468, -6.376], [-6.702, -4.468, -6.376], [-2.234, -8.936, -6.376], [-2.234, -4.468, -6.376], [2.234, -8.936, -6.376], [2.234, -6.702, -4.653], [-6.702, -6.702, -4.653], [-2.234, -11.169, -4.653], [-2.234, -6.702, -4.653], [-2.234, -2.234, -4.653], [-4.468, -11.169, -2.929], [-4.468, -6.702, -2.929], [-4.468, -2.234, -2.929], [0.0, -6.702, -2.929], [0.0, -2.234, -2.929], [-4.468, -8.936, -1.464], [-4.468, -4.468, -1.464], [0.0, -8.936, -1.464], [0.0, -4.468, -1.464], [0.0, 0.0, -1.464], [2.234, -4.468, 0.0], [-6.702, -4.468, 0.0], [-2.234, -8.936, 0.0], [-2.234, -4.468, 0.0], [2.234, -8.936, 0.0], [2.234, -6.702, 1.724], [-6.702, -6.702, 1.724], [-2.234, -11.169, 1.724], [-2.234, -6.702, 1.724], [-2.234, -2.234, 1.724], [-4.468, -11.169, 3.447], [-4.468, -6.702, 3.447], [-4.468, -2.234, 3.447], [0.0, -6.702, 3.447], [0.0, -2.234, 3.447], [-4.468, -8.936, 4.912], [-4.468, -4.468, 4.912], [0.0, -8.936, 4.912], [0.0, -4.468, 4.912], [0.0, 0.0, 4.912], [2.234, -4.468, 6.376], [-6.702, -4.468, 6.376], [-2.234, -8.936, 6.376], [-2.234, -4.468, 6.376], [2.234, -8.936, 6.376], [2.232, -6.714, 8.098], [-6.764, -6.709, 8.104], [-2.237, -11.17, 8.097], [-2.171, -6.694, 8.104], [-2.233, -2.221, 8.096], [-4.467, -6.701, 9.715], [0.008, -11.16, 9.821], [-4.479, -11.185, 9.826], [-0.044, -2.345, 9.898], [0.042, -6.592, 9.903], [-0.507, -8.878, 10.99], [-8.427, -4.534, 10.999], [-4.45, -4.555, 11.275], [-4.491, -8.851, 11.27], [-0.005, -4.465, 11.685], [-2.361, -8.956, 12.732], [-6.576, -4.45, 12.74], [-6.553, -9.038, 12.846], [-2.389, -4.326, 12.851], [2.264, -8.93, 13.895], [-4.466, -6.709, 15.421], [-1.389, -6.405, 15.438], [-7.546, -7.02, 15.463], [-4.117, -9.77, 15.495], [-4.808, -3.644, 15.492], [-3.112, -5.262, 15.515], [-5.823, -8.159, 15.526], [-0.714, -9.313, 15.538], [-8.176, -4.105, 15.562], [-2.608, -8.311, 15.544], [-6.288, -5.137, 15.558], [1.93, -6.119, 15.66], [-1.913, -2.805, 15.664], [-3.812, -1.974, 15.613], [-5.103, -11.447, 15.624], [0.31, -7.38, 15.624], [-0.284, -1.551, 15.634], [0.003, -4.483, 17.671], [-2.223, -11.173, 17.716], [-3.095, -4.795, 17.569], [-1.327, -6.152, 17.611], [-5.053, -3.567, 17.669], [-5.83, -8.612, 17.579], [1.576, -5.764, 17.638], [1.326, -2.818, 17.64], [-3.477, -12.786, 17.654], [-0.997, -9.539, 17.63], [-3.858, -9.833, 17.665], [-1.565, -3.193, 17.638], [0.822, -10.797, 17.628], [-5.296, -11.545, 17.629], [0.363, -7.624, 17.625], [-0.342, -1.329, 17.634], [-2.632, -7.991, 17.624], [-6.319, -5.397, 17.633], [3.573, -7.328, 19.743], [-3.156, -5.067, 19.78], [-0.871, -9.246, 19.768], [-7.577, -7.04, 19.767], [-4.802, -3.599, 19.767], [1.962, -5.827, 19.746], [-2.792, -8.027, 19.715], [-0.56, -1.358, 19.748], [-4.462, -6.708, 19.754], [2.248, -8.93, 19.769], [-6.122, -5.391, 19.734], [0.564, -7.589, 19.737], [-8.054, -4.154, 19.789], [-1.351, -6.383, 19.759], [-4.119, -9.799, 19.774], [-1.934, -3.13, 19.716], [0.945, -10.554, 19.772], [-5.778, -8.342, 19.772], [1.348, -2.83, 21.9], [-0.907, -9.569, 21.853], [-3.126, -4.84, 21.867], [-5.35, -11.534, 21.827], [-2.577, -8.086, 21.868], [-0.344, -1.354, 21.877], [-5.001, -3.622, 21.887], [1.623, -5.747, 21.823], [-2.198, -11.196, 21.878], [-0.015, -4.437, 21.855], [-3.862, -9.885, 21.867], [-1.687, -3.084, 21.819], [-5.785, -8.573, 21.859], [-3.563, -1.88, 21.858], [-6.32, -5.374, 21.856], [0.357, -7.56, 21.872], [-1.304, -6.074, 21.862], [-3.53, -12.81, 21.918], [3.586, -7.293, 23.945], [-3.106, -5.037, 24.001], [-0.872, -9.246, 23.942], [-7.574, -7.005, 23.999], [-4.774, -3.587, 23.989], [1.912, -5.843, 23.94], [-2.82, -8.024, 24.009], [-0.6, -1.323, 23.975], [-4.45, -6.709, 23.979], [2.244, -8.923, 23.958], [-6.067, -5.393, 23.962], [0.581, -7.618, 23.991], [-8.025, -4.182, 23.975], [-1.35, -6.399, 23.968], [-4.14, -9.826, 23.944], [-1.899, -3.122, 23.982], [0.93, -10.598, 23.997], [-5.804, -8.355, 23.972]]}}, {"contact_face": "(001)", "contact_strains_percent": [2.6, 2.6], "area_angstrom2": 99.8, "formula": "Cd20N70Nb57Te40Zn21", "electron_barrier_eV": 0.44, "hole_barrier_eV": 1.04, "interface_energy_J_per_m2": 1.3, "rough_electron_barriers_at_the_semiconductors_upper_and_lower_faces_from_the_field_in_its_middle_eV": [0.08, 0.8], "k_mesh": [4, 4, 1], "largest_force_eV_per_angstrom": 0.113, "relaxation_settled": true, "thickest_mixed_layer_angstrom": 0.0, "contact_atoms": 127, "contact_atoms_over_3.6_angstrom_from_the_semiconductors": 102, "structure_from_the_learned_potential": {"lattice_angstrom": [[4.468, 8.936, 0.0], [-8.936, 4.468, 0.0], [6.667, 2.218, 41.324]], "species": ["N", "N", "N", "N", "N", "N", "N", "Nb", "Nb", "Nb", "N", "Nb", "Nb", "Nb", "Nb", "N", "Nb", "N", "Nb", "Nb", "Nb", "Nb", "Nb", "Nb", "N", "Nb", "N", "Nb", "N", "N", "N", "N", "N", "N", "N", "N", "Zn", "Zn", "Te", "Te", "Te", "Te", "Te", "Cd", "Cd", "Cd", "Cd", "Cd", "Te", "Te", "Te", "Te", "Te", "Zn", "Zn", "Zn", "Zn", "Zn", "Te", "Te", "Te", "Te", "Te", "Cd", "Cd", "Cd", "Cd", "Cd", "Te", "Te", "Te", "Te", "Te", "Zn", "Zn", "Zn", "Zn", "Zn", "Te", "Te", "Te", "Te", "Te", "Cd", "Cd", "Cd", "Cd", "Cd", "Te", "Te", "Te", "Te", "Te", "Zn", "Zn", "Zn", "Zn", "Zn", "Te", "Te", "Te", "Te", "Te", "Cd", "Cd", "Cd", "Cd", "Cd", "Te", "Te", "Te", "Te", "Te", "Zn", "Zn", "Zn", "Zn", "N", "N", "N", "N", "N", "N", "Nb", "N", "N", "N", "N", "Nb", "Nb", "Nb", "Nb", "Nb", "Nb", "Nb", "Nb", "N", "Nb", "Nb", "Nb", "Nb", "Nb", "Nb", "Nb", "Nb", "N", "N", "N", "N", "N", "N", "N", "N", "N", "N", "N", "Nb", "Nb", "N", "N", "Nb", "Nb", "Nb", "Nb", "N", "N", "N", "N", "Nb", "Nb", "N", "N", "N", "N", "Nb", "Nb", "N", "N", "Nb", "Nb", "Nb", "Nb", "N", "N", "N", "N", "Nb", "Nb", "N", "N", "N", "N", "Nb", "Nb", "N", "N", "Nb", "Nb", "Nb", "Nb", "N", "N", "N", "N", "Nb", "Nb", "N", "N"], "cartesian_positions_angstrom": [[0.019, 2.26, -17.813], [2.181, 8.912, -17.792], [-6.604, 4.493, -17.789], [0.074, 6.709, -17.787], [-4.46, 6.631, -17.788], [-2.149, 4.415, -17.779], [-4.432, 11.106, -17.79], [0.194, 4.492, -17.83], [-6.685, 6.84, -17.838], [2.299, 6.501, -17.821], [-2.251, 9.006, -17.73], [-4.519, 8.87, -17.787], [-2.388, 2.19, -17.802], [-0.036, 9.059, -17.787], [-4.366, 4.318, -17.771], [-6.635, 8.915, -17.848], [-2.03, 11.178, -17.76], [-4.445, 2.212, -17.788], [-4.671, 6.732, -15.845], [-4.521, 11.512, -15.865], [0.189, 2.204, -15.862], [0.233, 6.535, -15.842], [-6.702, 4.456, -15.808], [-2.182, 4.254, -15.768], [-8.868, 4.52, -15.749], [2.066, 9.066, -15.746], [-2.484, 11.296, -15.76], [-2.029, 8.568, -15.694], [-0.077, 4.432, -15.716], [2.28, 6.842, -15.695], [-2.07, 2.233, -15.653], [-4.262, 8.798, -15.66], [-6.666, 6.659, -15.669], [-2.084, 6.704, -15.61], [0.045, 8.747, -15.623], [-4.388, 4.612, -15.606], [-4.667, 9.044, -13.714], [-4.425, 4.416, -13.569], [2.486, 8.88, -12.832], [1.918, 4.487, -12.81], [-2.267, 9.003, -12.714], [-2.043, 4.422, -12.696], [-6.795, 4.529, -12.69], [2.223, 6.703, -11.102], [-2.205, 2.066, -11.071], [-2.223, 6.725, -11.018], [-6.702, 6.859, -10.993], [-2.24, 11.235, -10.95], [-4.432, 2.227, -9.318], [-4.462, 6.702, -9.304], [0.014, 6.708, -9.313], [-4.506, 11.167, -9.303], [-0.007, 2.23, -9.288], [-4.464, 4.458, -7.838], [-4.463, 8.94, -7.835], [0.002, -0.005, -7.835], [-0.003, 4.47, -7.842], [-0.002, 8.931, -7.838], [-6.702, 4.468, -6.376], [2.234, 4.468, -6.376], [2.234, 8.936, -6.376], [-2.234, 4.468, -6.376], [-2.234, 8.936, -6.376], [-2.234, 11.169, -4.653], [-6.702, 6.702, -4.653], [2.234, 6.702, -4.653], [-2.234, 2.234, -4.653], [-2.234, 6.702, -4.653], [0.0, 11.169, -2.929], [-4.468, 6.702, -2.929], [-4.468, 11.169, -2.929], [0.0, 2.234, -2.929], [0.0, 6.702, -2.929], [-4.468, 4.468, -1.464], [-4.468, 8.936, -1.464], [0.0, 0.0, -1.464], [0.0, 4.468, -1.464], [0.0, 8.936, -1.464], [-6.702, 4.468, 0.0], [2.234, 4.468, 0.0], [2.234, 8.936, 0.0], [-2.234, 4.468, 0.0], [-2.234, 8.936, 0.0], [-2.234, 11.169, 1.724], [-6.702, 6.702, 1.724], [2.234, 6.702, 1.724], [-2.234, 2.234, 1.724], [-2.234, 6.702, 1.724], [0.0, 11.169, 3.447], [-4.468, 6.702, 3.447], [-4.468, 11.169, 3.447], [0.0, 2.234, 3.447], [0.0, 6.702, 3.447], [-4.468, 4.468, 4.912], [-4.468, 8.936, 4.912], [0.0, 0.0, 4.912], [0.0, 4.468, 4.912], [0.0, 8.936, 4.912], [-6.702, 4.468, 6.376], [2.234, 4.468, 6.376], [2.234, 8.936, 6.376], [-2.234, 4.468, 6.376], [-2.234, 8.936, 6.376], [-2.303, 11.204, 8.1], [-6.864, 6.709, 8.045], [2.384, 6.692, 8.055], [-2.172, 2.196, 8.113], [-2.224, 6.705, 8.076], [-4.484, 2.252, 9.845], [-4.601, 6.73, 9.768], [0.136, 6.697, 9.793], [0.007, 2.061, 9.904], [-4.47, 11.283, 9.919], [-3.242, 4.604, 10.501], [-1.186, 8.893, 10.548], [-0.818, 4.395, 10.758], [-3.626, 8.991, 10.837], [-4.568, 4.454, 12.87], [0.041, 8.856, 12.884], [-2.238, 2.223, 12.904], [-2.296, 11.211, 12.938], [-6.753, 6.596, 12.906], [-0.118, 4.464, 12.921], [-4.512, 2.246, 12.975], [2.308, 6.835, 12.922], [-4.269, 8.72, 12.94], [4.464, 8.94, 12.956], [-2.196, 6.617, 12.967], [-4.499, 11.41, 13.027], [0.103, 2.148, 13.044], [-4.729, 6.662, 13.046], [0.258, 6.585, 13.053], [-2.33, 4.386, 13.103], [-2.136, 8.493, 13.096], [2.191, 9.024, 13.146], [-6.736, 4.412, 13.159], [-6.688, 8.899, 15.073], [-4.422, 4.324, 15.081], [-4.561, 8.832, 15.061], [2.315, 6.481, 15.07], [0.121, 4.488, 15.073], [-0.061, 9.028, 15.079], [-2.391, 2.194, 15.093], [-2.133, 11.156, 15.091], [-6.766, 6.832, 15.089], [-4.404, 11.056, 15.035], [-4.545, 6.599, 15.051], [-0.064, 2.267, 15.062], [0.088, 6.714, 15.051], [2.193, 8.894, 15.1], [-6.687, 4.473, 15.107], [-0.024, 11.139, 15.22], [-2.28, 8.972, 15.098], [-2.2, 4.406, 15.121], [-2.12, 2.252, 17.23], [-4.392, 8.968, 17.184], [-2.182, 8.736, 17.215], [0.071, 2.098, 17.208], [-4.516, 4.555, 17.216], [2.182, 6.772, 17.204], [-2.287, 4.562, 17.204], [-4.548, 11.247, 17.214], [-6.848, 4.378, 17.22], [-0.087, 6.588, 17.176], [0.034, 8.783, 17.205], [-6.653, 6.583, 17.219], [-4.472, 13.374, 17.219], [-2.233, 6.657, 17.209], [2.37, 8.968, 17.21], [-4.371, 6.745, 17.193], [-2.357, 11.075, 17.219], [-0.075, 4.371, 17.206], [-6.628, 4.476, 19.312], [0.067, 6.705, 19.295], [2.276, 6.523, 19.314], [-4.422, 4.287, 19.296], [-0.047, 2.267, 19.32], [-2.282, 8.975, 19.299], [-6.754, 6.806, 19.313], [-0.048, 9.046, 19.292], [-2.372, 2.154, 19.326], [-4.615, 8.862, 19.281], [-4.435, 11.074, 19.304], [-2.189, 4.37, 19.309], [0.0, 11.134, 19.301], [-6.706, 8.899, 19.311], [-2.09, 11.186, 19.293], [0.136, 4.479, 19.317], [2.16, 8.859, 19.306], [-4.546, 6.634, 19.31], [-2.143, 2.264, 21.414], [-4.361, 8.954, 21.39], [-2.165, 8.783, 21.398], [0.06, 2.058, 21.421], [-4.521, 4.564, 21.39], [2.181, 6.755, 21.417], [-2.308, 4.56, 21.392], [-4.542, 11.236, 21.435], [-6.799, 4.372, 21.438], [-0.111, 6.597, 21.396], [0.058, 8.794, 21.369], [-6.667, 6.573, 21.409], [-4.464, 13.36, 21.414], [-2.23, 6.669, 21.396], [2.353, 8.968, 21.429], [-4.334, 6.75, 21.42], [-2.341, 11.078, 21.378], [-0.116, 4.368, 21.431]]}, "structure_relaxed_in_r2scan": {"lattice_angstrom": [[4.468, 8.936, 0.0], [-8.936, 4.468, 0.0], [6.654, 2.237, 41.341]], "species": ["N", "N", "N", "N", "N", "N", "N", "Nb", "Nb", "Nb", "N", "Nb", "Nb", "Nb", "Nb", "N", "Nb", "N", "Nb", "Nb", "Nb", "Nb", "Nb", "Nb", "N", "Nb", "N", "Nb", "N", "N", "N", "N", "N", "N", "N", "N", "Zn", "Zn", "Te", "Te", "Te", "Te", "Te", "Cd", "Cd", "Cd", "Cd", "Cd", "Te", "Te", "Te", "Te", "Te", "Zn", "Zn", "Zn", "Zn", "Zn", "Te", "Te", "Te", "Te", "Te", "Cd", "Cd", "Cd", "Cd", "Cd", "Te", "Te", "Te", "Te", "Te", "Zn", "Zn", "Zn", "Zn", "Zn", "Te", "Te", "Te", "Te", "Te", "Cd", "Cd", "Cd", "Cd", "Cd", "Te", "Te", "Te", "Te", "Te", "Zn", "Zn", "Zn", "Zn", "Zn", "Te", "Te", "Te", "Te", "Te", "Cd", "Cd", "Cd", "Cd", "Cd", "Te", "Te", "Te", "Te", "Te", "Zn", "Zn", "Zn", "Zn", "N", "N", "N", "N", "N", "N", "Nb", "N", "N", "N", "N", "Nb", "Nb", "Nb", "Nb", "Nb", "Nb", "Nb", "Nb", "N", "Nb", "Nb", "Nb", "Nb", "Nb", "Nb", "Nb", "Nb", "N", "N", "N", "N", "N", "N", "N", "N", "N", "N", "N", "Nb", "Nb", "N", "N", "Nb", "Nb", "Nb", "Nb", "N", "N", "N", "N", "Nb", "Nb", "N", "N", "N", "N", "Nb", "Nb", "N", "N", "Nb", "Nb", "Nb", "Nb", "N", "N", "N", "N", "Nb", "Nb", "N", "N", "N", "N", "Nb", "Nb", "N", "N", "Nb", "Nb", "Nb", "Nb", "N", "N", "N", "N", "Nb", "Nb", "N", "N"], "cartesian_positions_angstrom": [[0.012, 2.282, -17.816], [2.253, 8.892, -17.815], [-6.57, 4.522, -17.792], [0.103, 6.716, -17.801], [-4.482, 6.648, -17.813], [-2.109, 4.388, -17.805], [-4.409, 11.11, -17.822], [0.223, 4.509, -17.817], [-6.695, 6.785, -17.807], [2.305, 6.466, -17.81], [-2.203, 9.048, -17.737], [-4.53, 8.898, -17.768], [-2.365, 2.174, -17.799], [0.036, 9.115, -17.767], [-4.299, 4.38, -17.779], [-6.619, 8.877, -17.867], [-2.014, 11.228, -17.754], [-4.434, 2.26, -17.791], [-4.697, 6.775, -15.814], [-4.506, 11.415, -15.856], [0.207, 2.172, -15.841], [0.297, 6.457, -15.818], [-6.84, 4.492, -15.788], [-2.218, 4.229, -15.756], [-8.929, 4.516, -15.749], [2.15, 9.115, -15.748], [-2.476, 11.277, -15.767], [-1.968, 8.558, -15.699], [-0.086, 4.413, -15.713], [2.289, 6.797, -15.685], [-2.096, 2.243, -15.621], [-4.224, 8.867, -15.66], [-6.651, 6.714, -15.603], [-2.045, 6.716, -15.64], [0.09, 8.711, -15.638], [-4.354, 4.691, -15.597], [-4.644, 9.138, -13.725], [-4.435, 4.354, -13.596], [2.517, 8.893, -12.812], [1.953, 4.481, -12.784], [-2.232, 8.979, -12.746], [-2.058, 4.438, -12.705], [-6.806, 4.5, -12.717], [2.223, 6.707, -11.114], [-2.224, 2.082, -11.095], [-2.249, 6.732, -11.034], [-6.7, 6.831, -11.0], [-2.243, 11.203, -10.978], [-4.439, 2.228, -9.32], [-4.465, 6.698, -9.296], [0.005, 6.713, -9.32], [-4.5, 11.166, -9.304], [-0.017, 2.232, -9.293], [-4.465, 4.453, -7.847], [-4.465, 8.944, -7.845], [0.002, -0.001, -7.851], [-0.003, 4.475, -7.861], [-0.003, 8.93, -7.853], [-6.702, 4.468, -6.376], [2.234, 4.468, -6.376], [2.234, 8.936, -6.376], [-2.234, 4.468, -6.376], [-2.234, 8.936, -6.376], [-2.234, 11.169, -4.653], [-6.702, 6.702, -4.653], [2.234, 6.702, -4.653], [-2.234, 2.234, -4.653], [-2.234, 6.702, -4.653], [0.0, 11.169, -2.929], [-4.468, 6.702, -2.929], [-4.468, 11.169, -2.929], [0.0, 2.234, -2.929], [0.0, 6.702, -2.929], [-4.468, 4.468, -1.464], [-4.468, 8.936, -1.464], [0.0, 0.0, -1.464], [0.0, 4.468, -1.464], [0.0, 8.936, -1.464], [-6.702, 4.468, 0.0], [2.234, 4.468, 0.0], [2.234, 8.936, 0.0], [-2.234, 4.468, 0.0], [-2.234, 8.936, 0.0], [-2.234, 11.169, 1.724], [-6.702, 6.702, 1.724], [2.234, 6.702, 1.724], [-2.234, 2.234, 1.724], [-2.234, 6.702, 1.724], [0.0, 11.169, 3.447], [-4.468, 6.702, 3.447], [-4.468, 11.169, 3.447], [0.0, 2.234, 3.447], [0.0, 6.702, 3.447], [-4.468, 4.468, 4.912], [-4.468, 8.936, 4.912], [0.0, 0.0, 4.912], [0.0, 4.468, 4.912], [0.0, 8.936, 4.912], [-6.702, 4.468, 6.376], [2.234, 4.468, 6.376], [2.234, 8.936, 6.376], [-2.234, 4.468, 6.376], [-2.234, 8.936, 6.376], [-2.302, 11.208, 8.113], [-6.841, 6.711, 8.074], [2.371, 6.686, 8.081], [-2.197, 2.191, 8.122], [-2.22, 6.707, 8.083], [-4.495, 2.259, 9.844], [-4.562, 6.748, 9.766], [0.106, 6.722, 9.798], [-0.012, 2.08, 9.891], [-4.459, 11.3, 9.913], [-3.211, 4.591, 10.482], [-1.214, 8.92, 10.582], [-0.729, 4.404, 10.854], [-3.723, 9.027, 10.938], [-4.556, 4.465, 12.791], [-0.003, 8.882, 12.844], [-2.239, 2.297, 12.922], [-2.35, 11.239, 12.932], [-6.742, 6.664, 12.837], [-0.136, 4.435, 12.873], [-4.574, 2.275, 13.009], [2.334, 6.826, 12.895], [-4.247, 8.757, 12.931], [4.47, 8.988, 12.942], [-2.236, 6.588, 12.945], [-4.538, 11.473, 13.035], [0.176, 2.155, 13.022], [-4.715, 6.648, 13.028], [0.28, 6.607, 13.033], [-2.382, 4.427, 13.088], [-2.105, 8.477, 13.1], [2.12, 9.042, 13.106], [-6.696, 4.467, 13.117], [-6.693, 8.908, 15.074], [-4.393, 4.327, 15.049], [-4.571, 8.854, 15.026], [2.286, 6.47, 15.057], [0.103, 4.526, 14.997], [-0.077, 9.034, 15.072], [-2.42, 2.179, 15.099], [-2.095, 11.211, 15.091], [-6.764, 6.85, 15.056], [-4.433, 11.096, 15.034], [-4.549, 6.618, 15.059], [-0.058, 2.31, 15.055], [0.069, 6.744, 15.067], [2.167, 8.887, 15.091], [-6.632, 4.516, 15.076], [-0.013, 11.137, 15.3], [-2.296, 9.019, 15.103], [-2.163, 4.392, 15.14], [-2.117, 2.281, 17.217], [-4.383, 9.019, 17.17], [-2.174, 8.764, 17.255], [0.066, 2.142, 17.239], [-4.539, 4.589, 17.192], [2.174, 6.772, 17.191], [-2.296, 4.622, 17.244], [-4.543, 11.27, 17.216], [-6.844, 4.401, 17.205], [-0.061, 6.611, 17.149], [0.078, 8.786, 17.212], [-6.632, 6.611, 17.211], [-4.461, 13.397, 17.199], [-2.223, 6.685, 17.217], [2.376, 8.971, 17.166], [-4.37, 6.764, 17.185], [-2.343, 11.088, 17.21], [-0.084, 4.394, 17.192], [-6.592, 4.486, 19.319], [0.094, 6.711, 19.292], [2.309, 6.564, 19.335], [-4.38, 4.317, 19.288], [-0.058, 2.232, 19.299], [-2.304, 8.962, 19.312], [-6.795, 6.839, 19.316], [-0.098, 9.091, 19.292], [-2.292, 2.123, 19.318], [-4.57, 8.834, 19.268], [-4.409, 11.074, 19.316], [-2.152, 4.371, 19.321], [0.036, 11.168, 19.296], [-6.685, 8.927, 19.319], [-2.083, 11.216, 19.263], [0.131, 4.501, 19.344], [2.144, 8.879, 19.304], [-4.565, 6.651, 19.31], [-2.117, 2.27, 21.438], [-4.373, 8.97, 21.42], [-2.178, 8.792, 21.368], [0.065, 2.119, 21.378], [-4.536, 4.574, 21.412], [2.136, 6.75, 21.436], [-2.31, 4.621, 21.388], [-4.56, 11.289, 21.434], [-6.796, 4.371, 21.487], [-0.105, 6.613, 21.403], [0.065, 8.806, 21.377], [-6.633, 6.574, 21.436], [-4.441, 13.398, 21.424], [-2.231, 6.7, 21.397], [2.389, 8.963, 21.426], [-4.372, 6.744, 21.47], [-2.356, 11.101, 21.384], [-0.11, 4.369, 21.463]]}}, {"contact_face": "(100)", "contact_strains_percent": [4.4, -2.6], "area_angstrom2": 119.8, "formula": "Cd24N76Nb64Te54Zn25", "electron_barrier_eV": 0.91, "hole_barrier_eV": 0.57, "interface_energy_J_per_m2": 1.46, "rough_electron_barriers_at_the_semiconductors_upper_and_lower_faces_from_the_field_in_its_middle_eV": [1.09, 0.73], "k_mesh": [4, 2, 1], "largest_force_eV_per_angstrom": 0.315, "relaxation_settled": false, "thickest_mixed_layer_angstrom": 0.0, "contact_atoms": 140, "contact_atoms_over_3.6_angstrom_from_the_semiconductors": 111, "structure_from_the_learned_potential": {"lattice_angstrom": [[8.936, 0.0, 0.0], [0.0, 13.403, 0.0], [0.427, 5.59, 41.973]], "species": ["N", "N", "N", "N", "N", "N", "N", "N", "Nb", "Nb", "Nb", "Nb", "Nb", "Nb", "Nb", "Nb", "N", "N", "N", "N", "Nb", "Nb", "Nb", "Nb", "N", "N", "N", "N", "Nb", "Nb", "Nb", "Nb", "N", "N", "N", "N", "Te", "Te", "Zn", "Te", "Te", "Te", "Te", "Cd", "Cd", "Cd", "Cd", "Cd", "Cd", "Te", "Te", "Te", "Te", "Te", "Te", "Zn", "Zn", "Zn", "Zn", "Zn", "Zn", "Te", "Te", "Te", "Te", "Te", "Te", "Cd", "Cd", "Cd", "Cd", "Cd", "Cd", "Te", "Te", "Te", "Te", "Te", "Te", "Zn", "Zn", "Zn", "Zn", "Zn", "Zn", "Te", "Te", "Te", "Te", "Te", "Te", "Cd", "Cd", "Cd", "Cd", "Cd", "Cd", "Te", "Te", "Te", "Te", "Te", "Te", "Zn", "Zn", "Zn", "Zn", "Zn", "Zn", "Te", "Te", "Te", "Te", "Te", "Te", "Cd", "Cd", "Cd", "Cd", "Cd", "Cd", "Te", "Te", "Te", "Te", "Te", "Te", "Zn", "Zn", "Zn", "Zn", "Zn", "Zn", "Te", "Te", "Te", "Te", "Te", "Te", "N", "N", "Nb", "N", "N", "Nb", "Nb", "Nb", "N", "N", "N", "N", "Nb", "Nb", "Nb", "Nb", "N", "N", "N", "N", "Nb", "Nb", "Nb", "Nb", "Nb", "Nb", "Nb", "Nb", "N", "N", "N", "N", "N", "N", "N", "N", "N", "N", "N", "N", "Nb", "Nb", "Nb", "Nb", "N", "N", "N", "N", "Nb", "Nb", "Nb", "Nb", "Nb", "Nb", "Nb", "Nb", "N", "N", "N", "N", "Nb", "Nb", "Nb", "Nb", "N", "N", "N", "N", "N", "N", "N", "N", "N", "N", "N", "N", "Nb", "Nb", "Nb", "Nb", "N", "N", "N", "N", "Nb", "Nb", "Nb", "Nb", "Nb", "Nb", "Nb", "Nb", "N", "N", "N", "N", "Nb", "Nb", "Nb", "Nb", "N", "N", "N", "N"], "cartesian_positions_angstrom": [[4.001, 10.132, -17.583], [8.465, 10.128, -17.558], [3.987, 3.432, -17.53], [8.456, 3.425, -17.529], [6.207, 8.049, -16.818], [1.754, 8.039, -16.802], [1.732, 1.424, -16.772], [6.204, 1.423, -16.772], [3.956, 8.092, -16.886], [8.382, 8.109, -16.866], [3.922, 1.417, -16.845], [8.397, 1.42, -16.826], [6.3, 5.92, -16.346], [1.809, 5.915, -16.353], [6.369, 12.686, -16.28], [1.86, 12.683, -16.266], [8.496, 6.131, -16.221], [4.052, 12.832, -16.168], [8.529, 12.81, -16.135], [4.02, 6.124, -16.169], [3.999, 10.794, -15.763], [8.449, 10.749, -15.729], [8.423, 4.091, -15.64], [3.945, 4.082, -15.644], [1.805, 10.784, -15.448], [6.253, 10.796, -15.447], [1.753, 4.086, -15.416], [6.215, 4.092, -15.397], [6.291, 2.194, -14.94], [6.181, 8.963, -14.961], [1.934, 8.956, -14.962], [1.843, 2.19, -14.938], [3.977, 2.147, -14.856], [4.037, 8.888, -14.872], [8.422, 2.184, -14.823], [8.478, 8.846, -14.848], [1.601, 13.438, -13.018], [6.052, 0.009, -12.993], [8.499, 7.919, -13.0], [8.479, 5.275, -12.847], [3.839, 4.59, -12.58], [1.888, 8.84, -12.153], [6.175, 8.804, -12.146], [2.528, 2.273, -11.371], [2.121, 6.198, -10.939], [6.748, 11.36, -11.051], [2.233, 11.466, -11.013], [6.809, 1.792, -10.934], [6.238, 5.907, -11.204], [0.191, 2.287, -9.471], [4.462, 11.237, -9.322], [-0.015, 11.249, -9.295], [4.518, 2.187, -9.301], [8.771, 6.661, -9.307], [4.402, 6.647, -9.182], [0.015, 0.093, -7.867], [8.931, 4.496, -7.86], [8.938, 8.876, -7.872], [4.465, 13.406, -7.805], [4.471, 4.434, -7.791], [4.475, 8.954, -7.838], [6.702, 0.0, -6.376], [6.702, 4.468, -6.376], [6.702, 8.936, -6.376], [2.234, 13.403, -6.376], [2.234, 4.468, -6.376], [2.234, 8.936, -6.376], [6.702, 11.169, -4.653], [6.702, 2.234, -4.653], [6.702, 6.702, -4.653], [2.234, 11.169, -4.653], [2.234, 2.234, -4.653], [2.234, 6.702, -4.653], [0.0, 11.169, -2.929], [8.936, 2.234, -2.929], [0.0, 6.702, -2.929], [4.468, 11.169, -2.929], [4.468, 2.234, -2.929], [4.468, 6.702, -2.929], [0.0, 0.0, -1.464], [8.936, 4.468, -1.464], [8.936, 8.936, -1.464], [4.468, 13.403, -1.464], [4.468, 4.468, -1.464], [4.468, 8.936, -1.464], [6.702, 0.0, 0.0], [6.702, 4.468, 0.0], [6.702, 8.936, 0.0], [2.234, 13.403, 0.0], [2.234, 4.468, 0.0], [2.234, 8.936, 0.0], [6.702, 11.169, 1.724], [6.702, 2.234, 1.724], [6.702, 6.702, 1.724], [2.234, 11.169, 1.724], [2.234, 2.234, 1.724], [2.234, 6.702, 1.724], [0.0, 11.169, 3.447], [8.936, 2.234, 3.447], [0.0, 6.702, 3.447], [4.468, 11.169, 3.447], [4.468, 2.234, 3.447], [4.468, 6.702, 3.447], [0.0, 0.0, 4.912], [8.936, 4.468, 4.912], [8.936, 8.936, 4.912], [4.468, 13.403, 4.912], [4.468, 4.468, 4.912], [4.468, 8.936, 4.912], [6.702, 0.0, 6.376], [6.702, 4.468, 6.376], [6.702, 8.936, 6.376], [2.234, 13.403, 6.376], [2.234, 4.468, 6.376], [2.234, 8.936, 6.376], [6.717, 11.191, 8.074], [6.71, 2.209, 8.241], [6.702, 6.696, 8.02], [2.25, 11.19, 8.076], [2.242, 2.209, 8.241], [2.233, 6.696, 8.021], [8.932, 6.643, 9.64], [4.466, 6.642, 9.639], [8.949, 11.251, 9.764], [4.484, 11.251, 9.764], [8.943, 2.124, 10.111], [4.475, 2.124, 10.11], [-0.006, 8.914, 10.99], [4.465, 8.912, 10.988], [8.92, 4.542, 11.32], [4.452, 4.542, 11.32], [4.503, 13.176, 11.631], [0.04, 13.173, 11.632], [6.696, 8.823, 12.337], [2.229, 8.822, 12.33], [2.218, 5.087, 12.664], [6.686, 5.081, 12.664], [6.745, 12.777, 13.15], [2.277, 12.781, 13.15], [-0.035, 10.334, 14.818], [4.434, 10.343, 14.789], [6.728, 10.302, 14.829], [4.429, 3.662, 14.908], [8.895, 3.661, 14.911], [2.305, 10.284, 14.833], [2.227, 3.644, 15.025], [6.691, 3.639, 15.027], [2.206, 1.794, 15.493], [6.675, 1.792, 15.493], [6.685, 8.45, 15.544], [2.227, 8.452, 15.539], [8.852, 8.488, 15.744], [4.434, 8.486, 15.741], [8.857, 1.785, 15.767], [4.382, 1.786, 15.764], [4.474, 6.438, 16.175], [8.938, 6.439, 16.176], [8.953, 13.132, 16.129], [4.484, 13.131, 16.129], [6.775, 13.252, 16.223], [2.312, 13.261, 16.234], [6.746, 6.612, 16.354], [2.292, 6.62, 16.348], [4.366, 11.156, 16.795], [8.796, 11.166, 16.785], [8.826, 4.464, 16.892], [4.354, 4.461, 16.893], [2.173, 11.145, 16.762], [6.634, 4.473, 16.869], [2.164, 4.478, 16.865], [6.633, 11.13, 16.785], [4.432, 9.117, 17.561], [8.89, 9.12, 17.554], [8.885, 2.414, 17.584], [4.416, 2.414, 17.583], [6.618, 0.405, 18.2], [6.631, 7.124, 18.252], [2.15, 0.406, 18.2], [2.163, 7.129, 18.246], [4.348, 0.346, 18.287], [4.361, 7.07, 18.336], [8.811, 0.342, 18.288], [8.83, 7.069, 18.337], [4.524, 11.782, 18.928], [4.538, 5.106, 19.004], [8.995, 11.776, 18.918], [9.006, 5.104, 19.006], [6.792, 11.732, 18.899], [6.807, 5.043, 18.996], [2.33, 11.73, 18.891], [2.335, 5.047, 18.991], [4.394, 3.102, 19.561], [4.394, 9.792, 19.534], [8.865, 3.1, 19.563], [8.86, 9.792, 19.541], [6.68, 3.029, 19.698], [6.677, 9.728, 19.67], [2.211, 3.03, 19.696], [2.211, 9.73, 19.667], [6.769, 0.921, 20.261], [6.78, 7.641, 20.304], [2.295, 0.918, 20.26], [2.305, 7.64, 20.3], [4.478, 1.073, 20.326], [4.489, 7.784, 20.362], [8.946, 1.07, 20.331], [8.961, 7.78, 20.363], [2.28, 5.72, 21.026], [2.273, 12.407, 20.961], [6.753, 5.72, 21.029], [6.741, 12.408, 20.962], [4.486, 3.644, 21.644], [4.483, 10.346, 21.626], [8.952, 3.643, 21.654], [8.951, 10.347, 21.619], [2.298, 3.793, 21.719], [2.304, 10.494, 21.679], [6.772, 3.794, 21.722], [6.767, 10.49, 21.681], [2.212, 1.682, 22.289], [2.216, 8.401, 22.31], [6.685, 1.682, 22.286], [6.681, 8.402, 22.314], [4.393, 1.62, 22.425], [4.391, 8.338, 22.455], [8.866, 1.614, 22.436], [8.858, 8.34, 22.453], [2.325, 6.395, 23.071], [2.328, 13.074, 23.008], [6.799, 6.397, 23.073], [6.798, 13.071, 23.003], [4.531, 6.34, 23.017], [4.528, 13.021, 22.991], [9.0, 6.342, 23.035], [9.003, 13.019, 23.003], [4.354, 4.375, 23.668], [4.362, 11.04, 23.672], [8.838, 4.37, 23.691], [8.827, 11.035, 23.662], [2.162, 4.304, 23.784], [2.16, 10.982, 23.748], [6.635, 4.308, 23.782], [6.625, 10.984, 23.754]]}, "structure_relaxed_in_r2scan": {"lattice_angstrom": [[8.936, 0.0, 0.0], [0.0, 13.403, 0.0], [0.501, 5.344, 41.984]], "species": ["N", "N", "N", "N", "N", "N", "N", "N", "Nb", "Nb", "Nb", "Nb", "Nb", "Nb", "Nb", "Nb", "N", "N", "N", "N", "Nb", "Nb", "Nb", "Nb", "N", "N", "N", "N", "Nb", "Nb", "Nb", "Nb", "N", "N", "N", "N", "Te", "Te", "Zn", "Te", "Te", "Te", "Te", "Cd", "Cd", "Cd", "Cd", "Cd", "Cd", "Te", "Te", "Te", "Te", "Te", "Te", "Zn", "Zn", "Zn", "Zn", "Zn", "Zn", "Te", "Te", "Te", "Te", "Te", "Te", "Cd", "Cd", "Cd", "Cd", "Cd", "Cd", "Te", "Te", "Te", "Te", "Te", "Te", "Zn", "Zn", "Zn", "Zn", "Zn", "Zn", "Te", "Te", "Te", "Te", "Te", "Te", "Cd", "Cd", "Cd", "Cd", "Cd", "Cd", "Te", "Te", "Te", "Te", "Te", "Te", "Zn", "Zn", "Zn", "Zn", "Zn", "Zn", "Te", "Te", "Te", "Te", "Te", "Te", "Cd", "Cd", "Cd", "Cd", "Cd", "Cd", "Te", "Te", "Te", "Te", "Te", "Te", "Zn", "Zn", "Zn", "Zn", "Zn", "Zn", "Te", "Te", "Te", "Te", "Te", "Te", "N", "N", "Nb", "N", "N", "Nb", "Nb", "Nb", "N", "N", "N", "N", "Nb", "Nb", "Nb", "Nb", "N", "N", "N", "N", "Nb", "Nb", "Nb", "Nb", "Nb", "Nb", "Nb", "Nb", "N", "N", "N", "N", "N", "N", "N", "N", "N", "N", "N", "N", "Nb", "Nb", "Nb", "Nb", "N", "N", "N", "N", "Nb", "Nb", "Nb", "Nb", "Nb", "Nb", "Nb", "Nb", "N", "N", "N", "N", "Nb", "Nb", "Nb", "Nb", "N", "N", "N", "N", "N", "N", "N", "N", "N", "N", "N", "N", "Nb", "Nb", "Nb", "Nb", "N", "N", "N", "N", "Nb", "Nb", "Nb", "Nb", "Nb", "Nb", "Nb", "Nb", "N", "N", "N", "N", "Nb", "Nb", "Nb", "Nb", "N", "N", "N", "N"], "cartesian_positions_angstrom": [[4.061, 10.196, -17.664], [8.549, 10.132, -17.592], [4.026, 3.482, -17.642], [8.554, 3.438, -17.594], [6.279, 8.107, -16.884], [1.834, 8.073, -16.823], [1.794, 1.443, -16.774], [6.255, 1.41, -16.812], [4.091, 8.23, -16.884], [8.414, 8.11, -16.829], [3.953, 1.581, -16.835], [8.647, 1.483, -16.759], [6.445, 5.982, -16.405], [1.824, 5.946, -16.423], [6.335, 12.7, -16.337], [1.687, 12.728, -16.331], [8.614, 6.225, -16.139], [4.088, 12.901, -16.307], [8.474, 12.922, -16.09], [4.06, 6.21, -16.269], [4.085, 10.826, -15.817], [8.551, 10.863, -15.791], [8.481, 4.199, -15.729], [4.004, 4.135, -15.699], [1.856, 10.863, -15.461], [6.291, 10.873, -15.451], [1.791, 4.152, -15.496], [6.227, 4.162, -15.503], [6.182, 2.278, -15.023], [6.065, 9.028, -14.994], [2.054, 9.024, -15.0], [2.14, 2.309, -14.85], [4.154, 2.162, -14.78], [4.037, 8.905, -14.803], [8.286, 2.249, -14.95], [8.556, 8.911, -14.942], [1.523, 13.477, -13.063], [5.986, 0.082, -12.976], [8.495, 8.05, -13.11], [8.377, 5.364, -12.902], [3.699, 4.445, -12.623], [1.896, 8.86, -12.194], [6.176, 8.897, -12.185], [2.434, 2.221, -11.346], [2.081, 6.193, -11.087], [6.765, 11.451, -11.091], [2.27, 11.506, -11.086], [6.757, 1.784, -10.892], [6.506, 6.181, -10.949], [0.151, 2.294, -9.464], [4.475, 11.243, -9.338], [0.015, 11.277, -9.332], [4.461, 2.184, -9.303], [8.865, 6.682, -9.257], [4.341, 6.627, -9.245], [0.011, 0.089, -7.863], [8.933, 4.486, -7.83], [8.941, 8.951, -7.859], [4.461, 13.399, -7.806], [4.468, 4.432, -7.806], [4.473, 8.941, -7.868], [6.702, 0.0, -6.376], [6.702, 4.468, -6.376], [6.702, 8.936, -6.376], [2.234, 13.403, -6.376], [2.234, 4.468, -6.376], [2.234, 8.936, -6.376], [6.702, 11.169, -4.653], [6.702, 2.234, -4.653], [6.702, 6.702, -4.653], [2.234, 11.169, -4.653], [2.234, 2.234, -4.653], [2.234, 6.702, -4.653], [0.0, 11.169, -2.929], [8.936, 2.234, -2.929], [0.0, 6.702, -2.929], [4.468, 11.169, -2.929], [4.468, 2.234, -2.929], [4.468, 6.702, -2.929], [0.0, 0.0, -1.464], [8.936, 4.468, -1.464], [8.936, 8.936, -1.464], [4.468, 13.403, -1.464], [4.468, 4.468, -1.464], [4.468, 8.936, -1.464], [6.702, 0.0, 0.0], [6.702, 4.468, 0.0], [6.702, 8.936, 0.0], [2.234, 13.403, 0.0], [2.234, 4.468, 0.0], [2.234, 8.936, 0.0], [6.702, 11.169, 1.724], [6.702, 2.234, 1.724], [6.702, 6.702, 1.724], [2.234, 11.169, 1.724], [2.234, 2.234, 1.724], [2.234, 6.702, 1.724], [0.0, 11.169, 3.447], [8.936, 2.234, 3.447], [0.0, 6.702, 3.447], [4.468, 11.169, 3.447], [4.468, 2.234, 3.447], [4.468, 6.702, 3.447], [0.0, 0.0, 4.912], [8.936, 4.468, 4.912], [8.936, 8.936, 4.912], [4.468, 13.403, 4.912], [4.468, 4.468, 4.912], [4.468, 8.936, 4.912], [6.702, 0.0, 6.376], [6.702, 4.468, 6.376], [6.702, 8.936, 6.376], [2.234, 13.403, 6.376], [2.234, 4.468, 6.376], [2.234, 8.936, 6.376], [6.699, 11.184, 8.063], [6.708, 2.214, 8.262], [6.737, 6.693, 8.023], [2.22, 11.183, 8.064], [2.239, 2.215, 8.262], [2.245, 6.693, 8.026], [8.959, 6.641, 9.663], [4.495, 6.653, 9.63], [8.929, 11.269, 9.748], [4.463, 11.304, 9.727], [8.943, 2.128, 10.145], [4.476, 2.154, 10.142], [0.033, 8.958, 11.0], [4.49, 8.977, 10.939], [8.964, 4.556, 11.344], [4.52, 4.598, 11.331], [4.448, 13.165, 11.644], [0.005, 13.132, 11.66], [6.706, 8.745, 12.287], [2.282, 8.695, 12.29], [2.271, 5.051, 12.73], [6.748, 5.081, 12.745], [6.678, 12.65, 13.119], [2.233, 12.628, 13.125], [0.205, 10.158, 14.821], [4.493, 10.201, 14.679], [6.573, 10.165, 14.742], [4.56, 3.469, 14.771], [8.972, 3.459, 14.913], [2.388, 10.107, 14.778], [2.444, 3.446, 14.947], [6.658, 3.467, 14.969], [2.334, 1.602, 15.418], [6.787, 1.615, 15.442], [6.786, 8.316, 15.469], [2.314, 8.282, 15.483], [9.04, 8.297, 15.704], [4.622, 8.322, 15.694], [9.078, 1.594, 15.746], [4.604, 1.591, 15.735], [4.496, 6.255, 16.11], [8.909, 6.259, 16.0], [8.91, 12.946, 16.013], [4.463, 12.93, 16.105], [6.658, 13.154, 16.208], [2.151, 13.125, 16.228], [6.722, 6.513, 16.282], [2.164, 6.432, 16.31], [4.61, 11.001, 16.74], [9.04, 11.062, 16.672], [9.14, 4.386, 16.727], [4.467, 4.315, 16.791], [2.276, 11.033, 16.725], [6.748, 4.381, 16.749], [2.318, 4.31, 16.821], [6.773, 11.024, 16.703], [4.555, 8.971, 17.518], [9.01, 8.994, 17.513], [9.04, 2.302, 17.544], [4.552, 2.267, 17.545], [6.879, 0.207, 18.167], [6.865, 6.926, 18.197], [2.365, 0.163, 18.201], [2.369, 6.886, 18.219], [4.686, 0.197, 18.259], [4.654, 6.898, 18.289], [9.102, 0.222, 18.198], [9.083, 6.925, 18.207], [4.482, 11.646, 18.87], [4.491, 4.961, 18.92], [8.999, 11.611, 18.802], [8.946, 4.921, 18.837], [6.696, 11.523, 18.907], [6.702, 4.845, 18.985], [2.27, 11.502, 18.995], [2.254, 4.814, 19.047], [4.614, 2.954, 19.486], [4.596, 9.657, 19.465], [9.092, 2.901, 19.509], [9.102, 9.586, 19.475], [6.81, 2.832, 19.636], [6.809, 9.53, 19.623], [2.345, 2.808, 19.655], [2.356, 9.512, 19.611], [6.74, 0.766, 20.216], [6.755, 7.472, 20.245], [2.206, 0.79, 20.231], [2.189, 7.502, 20.229], [4.573, 0.919, 20.288], [4.566, 7.62, 20.304], [8.998, 0.879, 20.3], [8.985, 7.568, 20.299], [2.289, 5.536, 20.966], [2.316, 12.226, 20.919], [6.787, 5.517, 20.945], [6.791, 12.216, 20.888], [4.541, 3.491, 21.559], [4.579, 10.186, 21.553], [9.019, 3.435, 21.61], [9.02, 10.131, 21.584], [2.334, 3.581, 21.711], [2.364, 10.28, 21.672], [6.699, 3.58, 21.69], [6.74, 10.297, 21.647], [2.354, 1.553, 22.308], [2.36, 8.256, 22.272], [6.771, 1.507, 22.235], [6.797, 8.218, 22.257], [4.534, 1.414, 22.369], [4.583, 8.091, 22.355], [9.131, 1.437, 22.393], [9.093, 8.12, 22.416], [2.251, 6.269, 22.871], [2.304, 12.952, 22.874], [6.76, 6.189, 22.894], [6.756, 12.861, 22.874], [4.515, 6.136, 23.032], [4.523, 12.809, 22.992], [8.965, 6.127, 23.097], [9.026, 12.826, 23.036], [4.666, 4.161, 23.583], [4.63, 10.803, 23.599], [9.078, 4.132, 23.736], [8.964, 10.826, 23.694], [2.378, 4.194, 23.742], [2.322, 10.864, 23.689], [6.853, 4.125, 23.751], [6.782, 10.78, 23.711]]}}], "notes_on_the_results": {"notes": ["in cells 1 and 3 the two interfaces together are rich in the semiconductor's anions, as the search could choose among a face's endings and add atoms; a real contact with fewer to draw on could have another barrier", "the relaxation of cell 3 stopped before it had settled, so those values aren't a fully relaxed interface's", "at electron barriers under 0.16 eV the Fermi level is inside r²SCAN's own conduction band, whose electrons may hold the barrier up", "the search could add or remove atoms at the chemical potentials given, as if from a reservoir, and the interface energy includes what that gained; had the two crystals been their only source, with pure elements left over or the alloy's proportions shifted, the same cells would give 1.67 J/m², or less if those elements reacted in turn", "along (001) this ordered alloy is a stack of pure planes, and the search tried only three of each face's four endings, so which parent compound's layer meets the contact, and a surplus of up to a plane, may come from that limit or from only a slight preference"]}, "run_times": ["structure search with the learned potential PET-MAD, 3 runs (208 to 243 atoms): 1,177 to 1,458 s each on 16 vCPUs (AMD EPYC).", "r²SCAN relaxation in our DFT code, 3 runs (208 to 243 atoms): 526 to 1,194 s each on 60 vCPUs (AMD EPYC).", "r²SCAN single point in our DFT code (211 atoms): 837 s on 60 vCPUs (AMD EPYC).", "r²SCAN single point in our DFT code, 2 runs (208 to 243 atoms): 232 to 311 s each on 60 vCPUs (AMD EPYC)."]}